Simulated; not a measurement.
{"formula": "Zr2Rh3Si4", "space_group": "Cmce", "property": "electric field gradients and quadrupole couplings", "method": {"name": "r²SCAN", "program": "dft", "known_error": "In our tests on 74 crystals, 83 quadrupole couplings of various elements lay typically 10% from the measured ones, and within 25% four times in five, though small ones can be far off."}, "notes": ["The gradients are for atoms at rest. Vzz is the tensor's principal value of largest size. A coupling is the size of eQVzz/h, for the isotope's tabulated quadrupole moment Q (Stone, IAEA, INDC(NDS)-0833, 2021). A site's number counts its element's sites in the structure's order."], "caution": "Some of these results are doubtful; see the notes after them.", "structure": {"cell": {"a": 5.448, "b": 14.267, "c": 6.937}, "sites": [["Zr", "8f", 0, 0.0998, 0.401], ["Rh", "4a", 0, 0, 0], ["Rh", "8e", 0.25, 0.2691, 0.25], ["Si", "8e", 0.25, 0.4373, 0.25], ["Si", "8f", 0, 0.178, 0.0249]], "relaxed_in": "r²SCAN", "starting_structure": "a calculated one from the Open Quantum Materials Database"}, "values": {"sites": {"Zr": {"Vzz_1e21_V_per_m2": -8.0, "asymmetry": 0.42, "Vzz_axis": "at 44° to its shortest bond (to Si)", "isotope": "91Zr", "quadrupole_coupling_size_MHz": 34.0, "highest_NQR_line_MHz": 9.89}, "Rh1": {"Vzz_1e21_V_per_m2": -2.7, "asymmetry": 0.63}, "Rh2": {"Vzz_1e21_V_per_m2": 6.84, "asymmetry": 0.24}, "Si1": {"Vzz_1e21_V_per_m2": 4.02, "asymmetry": 0.09}, "Si2": {"Vzz_1e21_V_per_m2": -2.04, "asymmetry": 0.24}}}, "ground_state": {"method": "r²SCAN", "program": "dft", "energy_above_hull_meV_per_atom": 0, "magnetic_order": "none"}, "notes_on_the_results": {"notes": ["At Rh1, Rh2, Si1 and Si2, a coarser mesh of k-points may change the gradient by up to a quarter, or by 0.04 × 10²¹ V/m² where it is small."]}, "run_times": {"this_property": ["r²SCAN single point with electric field gradients, 2 runs (18 atoms): 12 s (320 k-points) and 22 s (756 k-points) on 16 vCPUs (AMD EPYC)."]}}